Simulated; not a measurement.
{"material": "amorphous Hf₄₉Ti₂₆Al₁₈Sc₇ oxide", "family": "amorphous high-κ oxides", "design": {"base": "Hf", "second": "Al", "second_percent": 18, "third": "Ti", "third_percent": 26, "fourth": "Sc", "fourth_percent": 7, "nitrogen": 0}, "nominal_atomic_percent": {"Al": 6.26, "Hf": 17.04, "O": 65.22, "Sc": 2.43, "Ti": 9.04}, "method": "One cell of this glass, which learned potentials quenched from the melt and DFT then relaxed. One cell's values scatter about the glass's. Springs kept the hot anions from pairing. So fast a quench leaves more disorder than a real glass has, and the composition may really crystallise or unmix. VASP then calculated the cells in r²SCAN+rVV10 at one k-point, without spin. A cell counts as relaxed if no force is over 0.15 eV/Å. A learned potential proposes how the ions follow a strain or a field, and directions in which it slides are pinned. That can leave one cell's modulus a fifth too high. The moduli are Voigt's averages, an upper bound. Neighbours are counted within 1.32 times the cation's usual distance to its three nearest anions, and their means are over the cations. The mean bond length averages each kind of bond's median. The formation energy is from the elements' crystals and molecules, whose runs had their own cutoff and k-meshes, with no correction. The electrons' responses are plain r²SCAN's. The spectrum is of independent electrons on a finer mesh, with the empty bands raised by HSE06's shift. Tauc's line is fitted where α is 30,000 to 200,000 per cm, and no gap is given where it ends well below the cells' lowest transitions. The index is at 633 nm, from ε∞ in a finite field, with that spectrum's dispersion.", "check_against_measurements": {"summary": "Against measurements on dense films and bulk glasses of oxides and oxynitrides, this method's mean error, and its root-mean-square error in a change, were: density 1% low and 5% (45 cases); Young's modulus 18% low and 21% (29 cases); index 1% high and 3% (34 cases); dielectric constant κ 3% low and 37% (76 cases); Tauc gap 13% low and 23% (31 cases, and 1 with no value). Over amorphous materials of all sorts, they were 1% high and 2% for 50 bond lengths, and 1% high and 13% for 53 coordination numbers. No formation energy or thermal conductivity was compared.", "properties": {"density": {"bar": "met", "least_change_taken_as_resolved": "12%"}, "Young's modulus": {"bar": "missed, with an error in a change of 21% (23% among films), against a bar of 11% and 64% for predicting no change", "least_change_taken_as_resolved": "26%"}, "refractive index": {"bar": "missed, with an error in a change of 4.1% among films, against a bar of 3.5% and 19% for predicting no change", "least_change_taken_as_resolved": "7%"}, "dielectric constant κ": {"bar": "missed, with an error in a change of 37% (45% among films), against a bar of 15% and 90% for predicting no change", "least_change_taken_as_resolved": "57%"}, "Tauc gap": {"bar": "missed, with an error in a change of 23%, against a bar of 9% and 39% for predicting no change", "least_change_taken_as_resolved": "26%"}, "mean bond length": {"bar": "missed, with an error in a change of 2.7% among films, against a bar of 2% and 22% for predicting no change", "least_change_taken_as_resolved": "4%"}, "mean coordination number": {"bar": "missed, with an error in a change of 13% (15% among films), against a bar of 10% and 69% for predicting no change", "least_change_taken_as_resolved": "17%"}}}, "atoms_in_the_cell": {"Al": 6, "Hf": 17, "O": 64, "Sc": 2, "Ti": 9}, "density_g_per_cm3": 6.852, "youngs_modulus_gpa": 139.256, "mean_coordination": 5.882, "mean_bond_length_angstrom": 2.02, "formation_energy_ev_per_atom": -3.527, "static_dielectric_constant": 20.223, "refractive_index": 2.119, "tauc_gap_ev": 4.247, "bulk_modulus_gpa": 128.029, "shear_modulus_gpa": 52.8, "electronic_dielectric_constant": 4.326, "hse06_gap_between_levels_at_gamma_ev": 4.52, "failures": [], "structure_from_the_learned_potential": {"cubic_cell_side_angstrom": 10.502, "positions_angstrom": {"Al": [[5.525, 7.888, 9.738], [6.629, 2.844, 5.884], [9.315, 10.349, 0.049], [1.488, 7.806, 7.827], [1.098, 5.801, 2.522], [7.294, 3.472, 10.234]], "Hf": [[3.619, 1.802, 5.954], [6.732, 3.703, 2.647], [6.948, 7.894, 5.648], [3.563, 8.306, 2.063], [0.686, 10.446, 3.819], [5.557, 5.316, 7.277], [5.441, 0.588, 3.61], [8.143, 6.494, 1.123], [9.145, 4.336, 7.727], [4.561, 5.33, 10.333], [2.933, 3.607, 2.031], [4.627, 2.595, 9.02], [3.004, 10.138, 9.12], [0.748, 5.185, 10.189], [2.06, 4.952, 7.178], [8.616, 7.769, 8.417], [0.075, 7.557, 5.245]], "O": [[4.859, 4.523, 2.957], [1.835, 6.823, 6.269], [1.41, 8.739, 9.335], [2.46, 9.948, 2.938], [9.377, 5.927, 8.98], [10.221, 6.53, 0.935], [1.808, 1.443, 4.76], [7.838, 7.986, 2.302], [5.038, 8.23, 6.163], [6.4, 1.688, 2.276], [1.762, 7.381, 1.901], [1.635, 6.264, 8.754], [0.075, 6.138, 3.851], [0.013, 9.694, 1.482], [0.659, 4.21, 1.615], [3.872, 1.082, 7.793], [9.68, 8.997, 3.971], [6.958, 9.733, 4.113], [8.643, 6.806, 5.361], [6.385, 1.964, 9.867], [2.642, 9.461, 0.596], [8.773, 3.309, 9.355], [0.049, 4.673, 6.289], [3.818, 7.503, 3.937], [8.359, 3.125, 1.386], [7.341, 1.358, 6.481], [5.271, 2.202, 4.809], [4.878, 9.924, 2.014], [3.572, 4.369, 8.6], [7.437, 4.295, 6.735], [9.805, 2.357, 7.191], [5.161, 3.124, 6.988], [5.94, 6.037, 5.078], [8.068, 5.343, 2.798], [2.619, 5.225, 0.586], [4.338, 3.446, 0.512], [7.02, 6.853, 7.432], [1.44, 0.978, 8.895], [8.001, 9.194, 6.905], [4.033, 10.426, 5.119], [10.264, 3.211, 4.015], [4.714, 7.22, 0.763], [2.819, 8.992, 7.384], [3.808, 5.186, 6.042], [3.853, 1.824, 2.709], [9.486, 0.938, 2.906], [2.504, 5.037, 3.394], [5.09, 9.535, 9.562], [1.56, 1.903, 1.837], [4.774, 6.642, 8.73], [3.816, 1.106, 10.422], [7.196, 7.47, 10.03], [1.485, 9.016, 5.032], [6.046, 4.317, 9.059], [10.305, 7.994, 7.274], [9.169, 0.41, 8.766], [6.666, 4.927, 0.771], [7.53, 3.405, 4.416], [0.747, 3.754, 8.833], [9.507, 8.616, 10.037], [7.83, 10.267, 0.999], [2.097, 3.061, 6.463], [10.059, 1.501, 0.32], [10.076, 0.669, 5.532]], "Sc": [[5.968, 0.38, 0.48], [8.999, 4.942, 4.507]], "Ti": [[4.272, 5.708, 4.317], [0.432, 2.492, 5.552], [9.952, 2.458, 1.998], [3.417, 8.748, 5.641], [8.773, 0.479, 6.893], [8.33, 9.633, 2.819], [0.731, 8.376, 0.543], [2.897, 0.689, 1.613], [10.471, 1.92, 9.03]]}}, "structure_relaxed_by_dft": {"cubic_cell_side_angstrom": 10.474, "positions_angstrom": {"Al": [[5.496, 7.873, 9.686], [6.608, 2.835, 5.848], [9.306, 10.309, 0.066], [1.486, 7.789, 7.811], [1.07, 5.795, 2.48], [7.277, 3.475, 10.197]], "Hf": [[3.608, 1.804, 5.938], [6.696, 3.699, 2.618], [6.933, 7.888, 5.609], [3.582, 8.28, 2.059], [0.7, 10.409, 3.787], [5.556, 5.306, 7.243], [5.413, 0.593, 3.607], [8.131, 6.496, 1.107], [9.118, 4.347, 7.702], [4.538, 5.322, 10.299], [2.921, 3.597, 2.027], [4.612, 2.589, 9.0], [3.0, 10.12, 9.089], [0.721, 5.162, 10.152], [2.057, 4.938, 7.172], [8.584, 7.768, 8.401], [0.083, 7.519, 5.23]], "O": [[4.82, 4.515, 2.927], [1.857, 6.814, 6.259], [1.389, 8.747, 9.302], [2.482, 9.911, 2.934], [9.346, 5.919, 8.998], [10.221, 6.494, 0.987], [1.808, 1.41, 4.763], [7.799, 7.96, 2.312], [5.025, 8.184, 6.16], [6.376, 1.677, 2.264], [1.781, 7.375, 1.907], [1.632, 6.26, 8.748], [0.073, 6.106, 3.838], [0.057, 9.691, 1.486], [0.65, 4.17, 1.594], [3.844, 1.085, 7.774], [9.66, 8.965, 3.949], [6.92, 9.693, 4.131], [8.61, 6.795, 5.324], [6.382, 1.964, 9.831], [2.661, 9.426, 0.592], [8.771, 3.315, 9.342], [0.043, 4.704, 6.28], [3.818, 7.487, 3.928], [8.328, 3.117, 1.383], [7.319, 1.342, 6.429], [5.24, 2.228, 4.774], [4.879, 9.898, 2.012], [3.547, 4.343, 8.587], [7.422, 4.277, 6.685], [9.756, 2.36, 7.164], [5.159, 3.106, 6.971], [5.921, 6.026, 5.045], [8.047, 5.332, 2.769], [2.597, 5.212, 0.592], [4.342, 3.438, 0.521], [7.039, 6.817, 7.403], [1.442, 1.007, 8.91], [7.979, 9.172, 6.887], [4.037, 10.401, 5.117], [10.231, 3.188, 4.014], [4.702, 7.206, 0.741], [2.807, 8.975, 7.362], [3.802, 5.144, 6.023], [3.831, 1.82, 2.703], [9.441, 0.922, 2.914], [2.475, 5.03, 3.382], [5.069, 9.521, 9.514], [1.519, 1.861, 1.899], [4.759, 6.622, 8.679], [3.814, 1.108, 10.402], [7.164, 7.478, 10.001], [1.487, 8.982, 5.005], [6.03, 4.31, 9.025], [10.274, 7.95, 7.256], [9.169, 0.378, 8.746], [6.644, 4.93, 0.756], [7.505, 3.386, 4.377], [0.737, 3.753, 8.772], [9.483, 8.557, 10.063], [7.816, 10.23, 1.004], [2.079, 3.058, 6.437], [10.026, 1.499, 0.328], [10.065, 0.638, 5.529]], "Sc": [[5.958, 0.382, 0.475], [8.948, 4.932, 4.49]], "Ti": [[4.243, 5.685, 4.304], [0.432, 2.468, 5.544], [9.922, 2.453, 2.011], [3.412, 8.716, 5.625], [8.752, 0.472, 6.863], [8.296, 9.612, 2.834], [0.76, 8.354, 0.549], [2.879, 0.681, 1.612], [10.422, 1.923, 9.014]]}}, "run_times": ["melt and quench on the learned potential PET-MAD-S 1.6 (with VASP's single points, to correct its pressure), 6 runs (98 to 103 atoms): 6,784 to 7,699 s each on 4 vCPUs (AMD EPYC).", "r²SCAN+rVV10 relaxation in VASP, 6 runs (98 to 103 atoms): 828 to 2,090 s each on 16 vCPUs (AMD EPYC, Intel Xeon).", "r²SCAN response to a field in VASP, 4 runs (98 to 103 atoms): 935 to 2,497 s each on 16 vCPUs (AMD EPYC, Intel Xeon).", "r²SCAN+rVV10 force constants in VASP, 4 runs (98 to 103 atoms): 772 to 1,124 s each on 16 vCPUs (AMD EPYC).", "r²SCAN+rVV10 elastic constants in VASP, 6 runs (98 to 103 atoms): 1,103 to 4,083 s each on 16 vCPUs (AMD EPYC, Intel Xeon).", "HSE06 levels in VASP, 4 runs (98 to 103 atoms): 168 to 290 s each on 16 vCPUs (AMD EPYC, Intel Xeon).", "r²SCAN optical spectrum in VASP, 4 runs (98 to 103 atoms): 540 to 622 s each on 16 vCPUs (AMD EPYC, Intel Xeon)."]}